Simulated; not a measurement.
{"step": "CN* → C* + N*", "face": "Mo₃Si(110)", "about": "Part of a network of reactions for the thermal atomic layer deposition of Mo3Si on itself. The slab was cut from the crystal at rev-vdW-DF2's lattice (a = 4.891 Å), and is 6.7 Å thick, with its lowest 44% of atoms held and Si outermost. In rev-vdW-DF2 it had the lowest surface energy of 15 endings of 5 low-index faces that aren't polar, each in its smallest cell, at chemical potentials midway between those of the film's equilibria with its two neighbouring solids. In rev-vdW-DF2's tests of this slab with Cl, CO and an adatom, a finer k-mesh than the energies' moved an energy of adsorption by up to 0.008 eV (0.5%), a wider cell (where the site was the same) by 0.005 eV (0.3%), and more held layers by 0.05 eV (3.1%), where the percentages are of those energies' mean size.", "method": "Plane-wave PAW DFT in our DFT code. rev-vdW-DF2 made the structures and vibrations, from starts that learned potentials proposed, and r²SCAN+rVV10, optB88-vdW and RPBE are single points on those structures. optB88-vdW is close kin to rev-vdW-DF2, so their agreement shows little, and RPBE has no dispersion, so it binds large fragments too weakly. A star marks what is adsorbed. Each fragment is alone in its cell on a clean face, where a film that grows is crowded and rough. Energies are electronic, with no zero-point energy unless they say so. The slab is Mo48Si24, with its lowest 32 atoms held, in a cell of 1.35 nm² by 22.5 Å, with a dipole correction. Its k-mesh is 2×2 shifted for structures and 3×3 shifted for energies, which are extrapolated from a Gaussian smearing of 0.2 eV. Each energy had a search for lower electronic states. rev-vdW-DF2's also tested for a magnet, and the other methods have spin only where it found one. Wavenumbers are with the slab held still, so by the reduced mass the stretch of a bond to one of its atoms is too low, by up to about half where that atom is much the lighter. Reactants and products are each at their lowest found, and apart, from runs that aren't among those timed here. Atoms count as bonded within 1.22 times the sum of their covalent radii plus 0.1 Å, and hollows of different stacking aren't told apart.", "search": "The learned potential PET-MAD began 18 scans and 40 guesses with the bonds half made, and refined the lowest, which it also tried at 24 other places. Another learned potential climbed from 32 copies of the lowest tops. DFT tried 2 of the lowest paths, and a lower one may exist. Moves between sites and conformers are taken to be faster than the step. One calculator jumped between all these structures, which is the likely cause of any warning on its trajectory's energy.", "known_errors": ["Against 15 barriers of small molecules on Ru, Rh, Ir and NiAl, derived from measurements (three are those of functionals that match molecular beams, one of them RPBE), the mean absolute error was 0.41 eV (46% of the mean size) in rev-vdW-DF2, 0.50 (55%) in r²SCAN+rVV10, 0.35 (39%) in optB88-vdW and 0.16 (18%) in RPBE. On average rev-vdW-DF2 put the 7 from the gas 0.56 eV (77%) too low, the 5 splittings on the surface 0.29 eV (31%) too low and the 3 recombinations 0.28 eV (22%) too high. In rev-vdW-DF2, 29 differences between them of over 0.2 eV (0.87 on average) were 58% off, and 86% had the right sign. So rev-vdW-DF2 missed our pass mark (0.2 eV and 25%, with differences under 50% off and 85% right in sign). RPBE met it. Trends between faces are barely tested. No measured case had a halogen, a precursor or a large ligand, or was on Mo or a silicide.", "A random 162 steps were searched again on PET-MAD alone, about three times as hard and from another seed. In rev-vdW-DF2 its top was over 0.1 eV lower (about 14% of a typical barrier) in 24, and that much higher in 11. Only 10 of the lower ones were converged saddles that lead to the products, and those were at most 0.5 eV lower.", "As a test of the program alone, VASP made r²SCAN+rVV10 single points on the same structures for 1099 steps of smaller fragments without spin. Its barriers differed from our DFT code's by a mean 0.004 eV (0.6% of their mean size), and by at most 0.03."], "outcome": "The top is a saddle that was converged on DFT's forces, with a negative curvature along its mode. DFT relaxations from its two sides gave the structures before and after it. Those could stop at 0.05 eV/Å, so either may be a shelf and no true minimum.", "top_above_the_reactants_eV": {"rev-vdW-DF2": 1.11, "r²SCAN+rVV10": 1.23, "optB88-vdW": 1.08, "RPBE": 1.33, "range": "0.25 eV, 21% of their mean size (0.15 eV without RPBE)"}, "reaction_energy_eV": {"rev-vdW-DF2": 0.38, "r²SCAN+rVV10": 0.48, "optB88-vdW": 0.36, "RPBE": 0.5, "range": "0.14 eV, 33% of their mean size (0.12 eV without RPBE)", "signs": "agree"}, "rates": {"about": "By transition-state theory, at kT/h over the highest in free energy of the top and the two sides, with no tunnelling, diffusion or count of equivalent paths. Where two fragments meet, a constant is per site, and is to be multiplied by both coverages. The adsorbate's atoms vibrate harmonically on a rigid slab, with imaginary modes and those under 50 cm⁻¹ raised to that, which understates the entropy of what is loosely bound.", "°C": [200, 300, 400], "forward": {"rev-vdW-DF2_zero_point_change_to_the_top_eV": -0.04, "rev-vdW-DF2_prefactor_over_the_top_at_300_°C_per_s": "4.3e+12", "log10_rate_constant_per_s": {"rev-vdW-DF2": [1.2, 3.3, 4.7], "r²SCAN+rVV10": [0.0, 2.2, 3.8], "optB88-vdW": [1.6, 3.5, 4.9], "RPBE": [-1.1, 1.4, 3.0], "range": [2.7, 2.1, 1.9], "range_without_RPBE": [1.6, 1.3, 1.1]}}, "backward": {"rev-vdW-DF2_zero_point_change_to_the_top_eV": -0.01, "rev-vdW-DF2_prefactor_over_the_top_at_300_°C_per_s": "6.1e+12", "log10_rate_constant_per_s": {"rev-vdW-DF2": [5.1, 6.5, 7.4], "r²SCAN+rVV10": [5.0, 6.3, 7.3], "optB88-vdW": [5.3, 6.6, 7.6], "RPBE": [4.1, 5.7, 6.7], "range": [1.2, 0.9, 0.9], "range_without_RPBE": [0.3, 0.3, 0.3]}}}, "in_rev-vdW-DF2": {"apart": {"CN*": "C to 2 Mo and 1 Si; N to 1 Mo and 1 Si", "C*": "C to 3 Mo and 1 Si", "N*": "N to 2 Mo and 1 Si"}, "along_the_path": {"before": {"eV_against_the_top_on_the_structures_mesh": -1.11, "parting_C1–N2_Å": 1.37, "bonded": "C to 2 Mo and 1 Si; N to 2 Mo and 1 Si"}, "top": {"eV_against_the_top_on_the_structures_mesh": 0.0, "parting_C1–N2_Å": 2.17, "bonded": "C to 2 Mo and 1 Si; N to 2 Mo and 1 Si"}, "after": {"eV_against_the_top_on_the_structures_mesh": -0.05, "parting_C1–N2_Å": 2.52, "bonded": "C to 2 Mo and 1 Si; N to 2 Mo and 1 Si"}}, "at_the_top": {"bonds_to_the_slab_Å": {"C1–Si(s)": [1.82], "C1–Mo(s)": [1.98, 2.19], "N2–Si(s)": [1.74], "N2–Mo(s)": [2.03, 2.19]}, "bader_charge_e": -2.76, "bader_charges_e": {"C1": -1.29, "N2": -1.47}, "work_function_eV": {"clean": 4.7, "with_it": 4.91}, "d_band_centre_of_the_bonded_atoms_when_clean_eV": -0.32, "largest_move_of_a_slab_atom_Å": 0.26, "wavenumbers_cm-1": "201i 290 425 508 618 649", "structure_Å": "C1 0.00 0.00 0.48; N2 -1.44 -1.62 0.49; Mo(s) -0.77 -0.78 -1.42; Mo(s) 1.66 0.45 -0.50; Si(s) -0.84 1.58 0.14; Mo(s) -3.15 -2.03 -0.53; Si(s) -0.68 -3.13 0.12"}}, "run_times": ["a search for a fragment's poses with the learned potential PET-MAD (74 atoms): 95 s on 16 vCPUs (AMD EPYC).", "a search for a step's saddles with the learned potential PET-MAD (74 atoms): 482 s on 16 vCPUs (Intel Xeon).", "rev-vdW-DF2 search for a saddle and its ends in our DFT code, with the learned potential PET-MAD choosing the steps (74 atoms): 1,208 s on 16 vCPUs (AMD EPYC).", "rev-vdW-DF2 relaxation of a slab in our DFT code (72 atoms): 31 s on 16 vCPUs (AMD EPYC).", "rev-vdW-DF2 single point on a slab in our DFT code, with a search for lower electronic states, 3 runs (72 to 74 atoms): 19 to 623 s each on 16 vCPUs (AMD EPYC, Intel Xeon).", "r²SCAN+rVV10 single point on a slab in our DFT code, with a search for lower electronic states, 2 runs (72 to 74 atoms): 95 to 408 s each on 16 vCPUs (AMD EPYC, Intel Xeon).", "optB88-vdW single point on a slab in our DFT code, with a search for lower electronic states, 2 runs (72 to 74 atoms): 30 to 199 s each on 16 vCPUs (AMD EPYC, Intel Xeon).", "RPBE single point on a slab in our DFT code, with a search for lower electronic states, 2 runs (72 to 74 atoms): 39 to 53 s each on 16 vCPUs (AMD EPYC).", "searches for saddles and their ends with a learned potential, and not DFT (74 atoms): 11 s on one shared H100.", "rev-vdW-DF2 force constants of an adsorbate by finite differences in our DFT code (74 atoms): 335 s on 16 vCPUs (AMD EPYC)."]}